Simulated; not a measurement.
{"formula": "Lu2V2O7", "space_group": "Fd-3m", "property": "band gap and magnetic moments under pressure", "method": {"name": "r²SCAN+U (U = 1 eV on V), from cells of slightly less and more volume with the shape and atoms relaxed, at 0 K", "program": "dft", "known_error": "In our tests of r²SCAN on nine mostly stiff crystals without moments, the gap's dE/d ln V was on average 1.0 eV from the measured one and its dE/dP 7 meV per GPa, though a soft crystal's error per GPa can be many times that, and those tests say nothing of a magnet's slopes."}, "notes": ["The remaining notes are on the crystal's structure and ground state.", "r²SCAN+U can choose the wrong magnetic order, or give one to a crystal that really has none.", "A U can give moments to a compound with one d electron that really has none, as it does the metal SrVO₃, and VO₂, whose ions really pair."], "caution": "Some of these results are doubtful; see the notes after them.", "structure": {"origin_choice": 2, "cell": {"a": 9.905}, "sites": [["Lu", "16c", 0, 0, 0], ["V", "16d", 0.5, 0.5, 0.5], ["O", "8a", 0.125, 0.125, 0.125], ["O", "48f", 0.4178, 0.125, 0.125]], "relaxed_in": "r²SCAN+U (U = 1 eV on V)", "starting_structure": "a calculated one from the Materials Project"}, "values": {"gap_slope_with_pressure_meV_per_GPa": -1.5, "gap_slope_with_log_volume_eV": 0.33, "least_direct_gap_slope_with_log_volume_eV": -0.55, "log_moment_slope_with_log_volume": 0.46, "hydrostatic_bulk_modulus_GPa": 219}, "ground_state": {"method": "r²SCAN+U", "program": "dft", "energy_above_hull_meV_per_atom": 35, "band_gap_eV": 0.55, "magnetic_order": "ferromagnetic"}, "notes_on_the_results": {"notes": ["With 2% less and more volume (steps of 0.02 in ln V), and the shape and atoms relaxed, in the same magnetic order, the pressure changes by +4.57 and −4.20 GPa, which is a bulk modulus of 219 GPa.", "The r²SCAN+U gap changes by −9 meV when squeezed and by +4 meV when stretched, so dE/d ln V is 0.33 eV and dE/dP is −1.5 meV per GPa. The two sides differ, so that slope is rough.", "The least direct gap changes by +11 meV when squeezed and by −11 meV when stretched, so its dE/d ln V is −0.55 eV and its dE/dP is 2.5 meV per GPa.", "The integral of the spin density's size, which is 0.21 μB per atom, changes by −0.89% when squeezed and by +0.95% when stretched, so d ln m/d ln V is 0.46. The net moment doesn't change.", "A slope of under 1 eV in the volume is within the method's error, so even its sign is unsure."]}, "run_times": {"this_property": ["r²SCAN+U relaxation in a fixed cell, 3 runs (22 atoms, 6×6×6 k-mesh, spin-polarised): from 17 s (1 step) to 54 s (3 steps) on 16 vCPUs, summing to 2.1 min.", "r²SCAN+U single point with band energies, 3 runs (22 atoms, 6×6×6 k-mesh, spin-polarised): from 12 s to 32 s (both of those: bands at 9 k-points) on 16 vCPUs (AMD EPYC), summing to 70 s.", "Together these used 52 vCPU-minutes."]}}